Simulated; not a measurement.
{"formula": "HfO2", "space_group": "P4_2/nmc", "property": "point defect", "of": {"defect": "O vacancy"}, "method": {"name": "HSE06 supercell at one k-point, with the atoms relaxed from where r²SCAN left them after a search in PBEsol, and corrected for its size, with r²SCAN's changes of energy in a larger supercell of 144 atoms", "program": "VASP 6.6.1, with our DFT code for the band gap and the permittivities, and pydefect 0.10.1 for the correction", "known_error": "Seven anion vacancies' levels were 0.5 eV from measured ones on average; those tests had no larger supercell and no relaxation in the hybrid."}, "notes": ["Charges from +2 to −4 were calculated, in a supercell of 60 atoms whose images lie 9.5 Å apart. There, at one mean-value k-point, away from Γ, VASP relaxed 16 defect structures with PBEsol, and then, with r²SCAN, the best at each charge that the defect held. A relaxation stops, often at its first step in the second functional, once it is predicted to gain under 4 meV more in the first or 8 meV in the second, and that gain is counted. One that runs out of steps may have up to 50 meV left. The size correction (after Kumagai and Oba) uses a static permittivity of 17 to 174 by axis.", "The remaining notes are on the crystal's structure and ground state.", "The gap in r²SCAN is typically 20 to 30% too narrow, by our tests."], "caution": "Some of these results are doubtful; see the notes after them.", "values": {"host_band_gap_eV": 6.37, "stable_charges": [2, 0], "further_charges_may_be_stable": true, "transition_levels": [{"charges": "+2/0", "above_valence_band_eV": 4.71, "below_conduction_band_eV": 1.66}]}, "structure": {"origin_choice": 2, "cell": {"a": 3.577, "c": 5.203}, "sites": [["Hf", "2a", 0.75, 0.25, 0.75], ["O", "4d", 0.25, 0.25, 0.0539]], "relaxed_in": "r²SCAN", "starting_structure": "a calculated one from the Materials Project"}, "ground_state": {"method": "r²SCAN", "program": "our DFT code", "energy_above_hull_meV_per_atom": 48, "magnetic_order": "none"}, "notes_on_the_results": {"notes": ["VASP then relaxed the perfect cell and seven of the defect's structures in HSE06, on the same lattice. The perfect cell's atoms hardly moved. The valence-band top is the perfect cell's highest level, moved by r²SCAN's step from its k-point to the true top, and the gap of 6.4 eV is HSE06's by our DFT code. These values leave out spin–orbit coupling, which hardly changes the ground state's gap.", "The study in r²SCAN has these doubts. A charge more negative than −2 would be unusual for this defect, and isn't counted. Whether a charge more negative than 0 is stable isn't known, since that turns on an energy that this method can't give. The hybrid started only from its structures, so a level beside a charge of −4 isn't settled here either.", "With r²SCAN, VASP also relaxed the states that are stable or nearly so in a larger supercell, of 144 atoms whose images lie 12.6 Å apart, and corrected them likewise. That changed their energies by −0.19 eV at +2, −0.06 eV at +1, −0.06 eV at 0, −0.12 eV at −1, −0.21 eV at −2, −0.12 eV at −3 and −0.39 eV at −4. HSE06 wasn't run in that cell, and its energies at those charges are given the same changes.", "As the Fermi level rises through the gap, the defect's charge seems to go from +2 to 0, then −4. (+2/0) lies 4.71 eV above the valence-band top and 1.66 eV below the conduction-band bottom. It takes more than one electron at once (negative U), and there the charge +1 lies 0.16 eV higher. (0/−4) isn't settled, and came out 5.19 eV above the valence-band top and 1.18 eV below the conduction-band bottom. It takes more than one electron at once (negative U), and there the charge −1 lies 0.13 eV higher, −2 lies 0.21 eV higher and −3 lies 0.18 eV higher.", "Counting from the valence-band top, the study from r²SCAN's energies, in the same gap, has (+2/0) at 4.61 eV; (0/−4) at 5.13 eV. Not all of that study's levels are settled.", "At a charge of +2, its 4 nearest Hf (at first 2.06 to 2.39 Å away) move about 0.2 Å outwards. At a charge of 0, its 4 nearest Hf (at first 2.06 to 2.39 Å away) move about 0.05 Å inwards. At a charge of −4, its 4 nearest Hf (at first 2.06 to 2.39 Å away) move about 0.3 Å inwards.", "The defect's own relaxation in HSE06 gained 0.01 eV at +2, 0.00 eV at +1, 0.00 eV at 0, 0.01 eV at −1, 0.01 eV at −2, 0.08 eV at −3 and 0.02 eV at −4.", "The following capture's numbers are only for information, and aren't settled, since one of its two states isn't counted as stable. At a charge of 0 the defect can capture a hole from the valence-band top, which frees 4.54 eV. The atoms then move, by 4.7 amu^½ Å in mass-weighted distance, and give 1.30 eV to phonons, so the emission peaks at 3.25 eV. Of that relaxation, 0.44 eV is the correction for the cell's size, mostly for the ions' polarisation beyond it. The motion and its forces are only those within the cell. By the forces that set off that motion, the phonons' mean energy is 45 meV, and so the Huang–Rhys factor is 29. That makes the band 0.57 eV wide at half its height in the cold, and 0.68 eV at 300 K. The two states' parabolas cross 2.0 eV up, which is the classical barrier to capture without light. Any error in HSE06's gap passes into these energies. This capture is at the level (+1/0), 4.54 eV above the valence-band top and 1.82 eV below the conduction-band bottom. That isn't among the levels above, since the state at a charge of +1 misses being stable by 0.16 eV where it comes nearest. In that state, with one unpaired electron and 61% of the atoms' spin on two Hf, its 4 nearest Hf (at first 2.06 to 2.39 Å away) move about 0.1 Å outwards.", "At a charge of −4 the defect has more electrons than its kind usually holds. The extra electrons may be trapped on the host's atoms beside it, and no run shows whether they would be lower if trapped far away.", "HSE06 often makes so wide a gap too narrow, by a few tenths of an eV or, in the widest, by over 2 eV, so levels may lie further from one edge or both than is given, and one just inside the true gap may be missed.", "The remaining notes are on the crystal's structure and ground state.", "The crystal lies 48 meV per atom above another structure of this formula, a measured one (COD 1528988) in space group P2_1/c."]}, "run_times": {"this_property": ["Our DFT code, r²SCAN single point (6 atoms, 150 k-points): 5 s on 4 vCPUs (AMD EPYC).", "Our DFT code, HSE06 single point with band energies (6 atoms, 72 k-points, bands at 3 k-points): 16 s on 16 vCPUs (AMD EPYC).", "Our DFT code, r²SCAN single point with band energies (6 atoms, 256 k-points, bands at 4 k-points): 7 s on 4 vCPUs (AMD EPYC).", "Our DFT code, r²SCAN DFPT Γ-point phonons, permittivity and Born charges with their ground state (6 atoms, 150 k-points, further k-points of its own for the field's response): 28 s on 4 vCPUs (AMD EPYC).", "pydefect, finite-size charge corrections, 34 runs: 2 to 4 s each on 4 vCPUs, summing to 98 s.", "Its runs, timed or not, include those on the perfect crystal, and the semilocal search for the defect's structures."]}}